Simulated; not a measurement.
{"formula": "KNaCuBr4", "space_group": "P-1", "property": "effective masses", "method": {"name": "r²SCAN+rVV10 without spin–orbit coupling or phonons, as the bare bands' conductivity masses, averaged over each edge's carriers at 300 K", "program": "The DFT code and BoltzTraP2 26.3.1", "known_error": "We have no test on magnets or on bands as narrow as its holes', whose masses depend strongly on the functional, and whose real carriers often hop as small polarons."}, "notes": ["A carrier's mass is the harmonic mean over directions.", "The distance to the next band is the least at one k-point, among the states within 0.1 eV of the edge.", "The moments are held in their order, which a real crystal may have lost at 300 K. Another order, even of nearly the same energy, can halve or double a heavy mass.", "Values are capped at 50 mₑ. A heavier mass is only rough, and the interpolation's noise can make it far too light.", "The remaining notes are on the crystal's structure and ground state.", "Without a U, the gap in r²SCAN+rVV10 of a compound with moments on an open d shell can be several times too narrow.", "r²SCAN+rVV10 can choose the wrong magnetic order, or give one to a crystal that really has none."], "caution": "Some of these results are doubtful; see the notes after them.", "values": {"electron_mass_mₑ": 2.0, "electron_masses_by_direction_mₑ": {"along a": 0.7, "along [011]": 40, "at 13° from [01−1]": "over 50"}, "electron_density_of_states_mass_mₑ": 6.6, "effective_density_of_conduction_states_at_300_K_per_cm3": 4.3e+20, "distance_to_the_next_conduction_band_of_its_spin_eV": 0.01, "hole_mass_mₑ": 10, "hole_masses_by_direction_mₑ": {"at 9° from [01−1]": 5.7, "at 10° from [011]": 12, "at 9° from a": 26}, "hole_density_of_states_mass_mₑ": 7.6, "effective_density_of_valence_states_at_300_K_per_cm3": 5.3e+20, "distance_to_the_next_valence_band_of_its_spin_eV": 0.0}, "structure": {"cell": {"a": 6.766, "b": 7.075, "c": 8.731, "alpha": 107.17, "beta": 90.04, "gamma": 91.7}, "sites": [["K", "2i", 0.2486, 0.2436, 0.4392], ["Na", "2i", 0.2257, 0.2443, 0.9331], ["Cu", "2i", 0.2579, 0.7223, 0.821], ["Br", "2i", 0.0057, 0.5124, 0.2337], ["Br", "2i", 0.2437, 0.9364, 0.0897], ["Br", "2i", 0.2537, 0.9124, 0.6302], ["Br", "2i", 0.4953, 0.5132, 0.2292]], "relaxed_in": "r²SCAN+rVV10", "starting_structure": "a calculated one from the Alexandria database"}, "ground_state": {"method": "r²SCAN+rVV10", "program": "dft", "energy_above_hull_meV_per_atom": 57, "magnetic_order": "antiferromagnetic"}, "notes_on_the_results": {"notes": ["Electrons: 0.70 mₑ along a, 39.6 along [011] and 76 at 13° from [01−1], with a harmonic mean of 2.03. Their density-of-states mass, with all bands and valleys, is 6.60 mₑ. At the edge's own wavevector, the next band of its spin lies 0.06 eV higher. Among the states within 0.1 eV of the edge, that vertical distance falls to about 0.01 eV.", "The gap of these bands, 0.39 eV, is well under HSE06's, 1.81, but HSE06 can overstate the gaps of such compounds, so either may be the nearer.", "The magnetic cell is twice as large as the crystal's primitive cell. That folds the bands, so the next band can be the same one, brought from another wavevector.", "The remaining notes are on the crystal's structure and ground state.", "The crystal's relaxation began in space group P2_1/m with 14 atoms in the primitive cell, and didn't keep that symmetry."]}, "run_times": {"this_property": ["r²SCAN+rVV10 single point with band energies, 8 runs (28 atoms, 64 k-points, spin-polarised): from 46 s (bands at 1 k-point) to 7.0 min (bands at 160 k-points) on 16 vCPUs, summing to 26 min.", "BoltzTraP2, band interpolation and Boltzmann transport (28 atoms, 22 bands, 547 irreducible k-points): 7 s on 4 vCPUs (Intel Xeon).", "Together these used 6.8 vCPU-hours."]}}